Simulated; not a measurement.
{"formula": "BiB3O6", "space_group": "Pca2_1", "property": "pair of antisites", "of": {"defect": "B and Bi on each other's sites", "ends_as": "another defect, in which an exchanged atom lies far from the site that it was given", "charge": 0}, "method": {"name": "r²SCAN supercell, relaxed in a fixed cell", "program": "dft", "known_error": "It wasn't checked against measurement; in our tests larger cells changed it by up to 0.52 eV, and may change it by more where the two atoms aren't neighbours or leave their sites."}, "notes": ["Two nearby atoms of unlike elements, from among B and Bi, were exchanged in a supercell of 160 atoms that repeats every 8.9 Å, and all atoms were relaxed in the fixed cell.", "Only the neutral defect was calculated, though in a crystal with a gap a charged one may cost less.", "An element's sites are numbered in the order in which the structure lists them.", "The values leave out spin–orbit coupling.", "The remaining notes are on the crystal's structure and ground state.", "With spin–orbit coupling a gap in r²SCAN is usually too narrow, so it needn't be nearer the real one than the gap without."], "caution": "Some of these results are doubtful; see the notes after them.", "structure": {"cell": {"a": 18.464, "b": 4.461, "c": 4.288}, "sites": [["Bi", "4a", 0.1622, 0.1548, 0], ["B", "4a", 0.0016, 0.8245, 0.0808], ["B", "4a", 0.0723, 0.6717, 0.5529], ["B", "4a", 0.2128, 0.634, 0.5298], ["O", "4a", 0.0181, 0.8722, 0.7263], ["O", "4a", 0.0602, 0.3617, 0.628], ["O", "4a", 0.0679, 0.7365, 0.2231], ["O", "4a", 0.1458, 0.7572, 0.6621], ["O", "4a", 0.2116, 0.3093, 0.5374], ["O", "4a", 0.2244, 0.7466, 0.2114]], "relaxed_in": "r²SCAN", "starting_structure": "a calculated one from the Materials Project"}, "values": {"energy_to_exchange_two_nearby_atoms_eV": 7.08}, "ground_state": {"method": "r²SCAN", "program": "dft", "energy_above_hull_meV_per_atom": 0, "magnetic_order": "none"}, "notes_on_the_results": {"notes": ["The cheapest pair that stays exchanged is B3–Bi (3.22 Å), whose exchange takes 7.08 eV.", "The exchanged Bi ends 1.0 Å and the exchanged B ends 1.3 Å from the site that it was given, so the energy is that of what the swap turns into, and not of a plain pair of antisites. The distances that shorten by 0.4 Å or more, to under 3.6 Å, are 1 B–O from 2.31 to 1.26 Å, 1 B–O from 2.29 to 1.45 Å, 1 B–O from 2.63 to 1.49 Å, 1 Bi–O from 2.97 to 2.36 Å, 1 B–Bi from 3.22 to 2.68 Å, 1 B–B from 3.43 to 2.33 Å and 31 more, which may include new bonds. In all, 1 B, 1 Bi and 1 O move by 1.0 to 2.4 Å.", "The crystal's gap in r²SCAN is 4.51 eV, and the swap leaves 2.0 electrons in it, about 0.3 eV above the valence band, and 2.0 electrons in it, about 0.7 eV above the valence band. Its empty levels lie down to about 0.1 eV under the conduction band, and further filled levels lie up to about 0.2 eV above the valence band.", "A learned potential (PET-OMat) gave DFT its first guesses, and found no other low minimum by pushing the atoms around this pair, leaving aside any in which it goes back. Also relaxed: B2–Bi (3.33 Å), 0.19 eV higher; B3–Bi (3.38 Å), 1.75 eV higher. B2–Bi (3.43 Å), B3–Bi (3.26 Å), B2–Bi (3.70 Å), B3–Bi (3.08 Å), B1–Bi (3.33 Å), B3–Bi (3.15 Å) and B1–Bi (3.92 Å) don't count, since on relaxing one of the two atoms goes back to its own site. But the exchange of B2–Bi (3.43 Å) then leaves another defect, with an atom of B 2.5 Å from the nearest B site. That takes only about 4.8 eV, on the relaxation's k-points and with no further check, so the crystal may disorder more easily than its swap suggests. Further pairs were relaxed only with that potential, which puts B1–Bi (3.52 Å), B3–Bi (3.28 Å) and B2–Bi (3.61 Å) higher, though it can misrank them.", "The remaining notes are on the crystal's structure and ground state.", "Without spin–orbit coupling, a wide gap in r²SCAN of an oxide of Bi is typically within about 10% of the measured edge of absorption."]}, "run_times": {"this_property": ["Choice of a supercell, 2 runs: 1 to 3 s each on 16 vCPUs.", "The learned potential PET-OMat, relaxations of a supercell with an antisite pair, 2 runs (160 atoms): 2.0 min (1 defect position) and 4.5 min (12 defect positions) on 16 vCPUs (Intel Xeon).", "r²SCAN relaxation in a fixed cell, 11 runs (160 atoms, 9 k-points): from 82 s (8 steps) to 8.3 min (20 steps) on 16 vCPUs, summing to 50 min.", "r²SCAN single point, 22 runs: from 19 s (40 atoms, 72 k-points) to 2.9 min (160 atoms, 9 k-points, spin-polarised) on 16 vCPUs, summing to 38 min.", "r²SCAN single point (40 atoms, 36 k-points): 28 s on 4 vCPUs (Intel Xeon).", "Together these used 25 vCPU-hours.", "Its runs, timed or not, include those on the perfect crystal."]}}